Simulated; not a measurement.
{"conductor": "CoSi2 (fluorite)", "boundary": "Σ5 (310)[001] symmetric tilt boundary", "disorientation_deg": 36.9, "guest": "C as an interstitial", "series": ["The resistance that guests add to the Σ5 (310)[001] symmetric tilt boundary of CoSi2 (fluorite)", "The resistance that C adds to conductors' grain boundaries"], "method": "Landauer transmission at zero bias between two semi-infinite perfect crystals, from plane-wave PAW DFT in our DFT code, in r²SCAN, PBEsol and LAK (the meta-GGA of Lebeda, Aschebrock and Kümmel), all on one structure. The junction's potential comes from a slab of 352 atoms, with about 15 Å or more of each crystal, k-points that span 38 Å or more, a Gaussian smearing of 0.1 eV and no search for lower electronic states. Each crystal's potential comes from a bulk run of its own. The plane waves fade out smoothly around 510 eV in r²SCAN, 390 eV in PBEsol and 570 eV in LAK. The conductance per area, G, is averaged over the electrons' energies at 300 K, with the atoms at rest, and is summed over 313 inequivalent k-points in r²SCAN, which the program refined. With G₁ and G₂ the perfect crystals' ballistic conductances, the specific resistance is 1/G − (1/G₁ + 1/G₂)/2, a formula that takes the arriving electrons' directions to be randomised. 1 fΩ m² is 10⁻¹⁵ Ω m². Those sizes and methods are of the cell with 1.12 guests per nm². The clean boundary has the same cutoffs, in its own repeat.", "structure_found_by": "The clean boundary is flat, ordered and at 0 K. 6,984 trials on interatomic potentials, ranked by the learned potential PET-MAD, proposed its forms, at the crystal's own composition. r²SCAN relaxed the best in a periodic bicrystal, whose boundaries are about 12 Å apart, and this is the lowest that ended soundly, or the simplest that ties with it. It was then set between two perfect crystals at r²SCAN's lattice, which were held at the offset of that bicrystal's grains, and r²SCAN relaxed the 19 Å between them again, in a slab with about 7 Å or more of each. At 1.12 guests per nm², a learned potential proposed the guest's sites, r²SCAN relaxed 6 of them, and the lowest sound one was taken. Every cell was relaxed as a bicrystal with guests at one of its two boundaries, whose grains could part and slide, and then between perfect crystals as the clean one was. The guests are an ordered array, and not a random one. The dilute guest had no moment over 0.1 μB, so no cell has spin.", "tests": "On 15 ordered grain boundaries in 11 conductors, 25 Å of each crystal in the slab changed the resistance by at most 0.5%. Relaxing a region about 10 Å thicker around each of those boundaries changed its resistance by at most 2%. As a second code, SIESTA with TBtrans repeated 200 of our smaller ordered boundaries in PBEsol, on the same structures and by the same formula. Of those, 95 had a guest, and 183 were drawn at random. It gave no result on 2 more. Our DFT code's whole resistance differed from SIESTA's by a median 1.3%, and by at most 20%. In seven null tests, in which the guest was the host's own atom in a shaken supercell, the resistance came within 1.5% of the clean boundary's, and our margin for a real change is twice that. Without the refined run, what the guests add in the main method moved by a median 0.2% of the clean boundary's resistance, and by at most 3%, in 51 cells of 19 cases. A null test at copper's coherent twin was then 3.6% off, so without that run the margin is 7% at a boundary that reflects under a tenth.", "lab_check": "We found no usable measurement of what a known amount of an impurity adds to a boundary's resistance. On elemental metals' clean boundaries this method missed its lab check, as in earlier studies, since real polycrystals resisted up to several times as much.", "doubts": ["Some of these results are doubtful; see the notes after them."], "the_dilute_site": {"about": "In r²SCAN, PBEsol and RPBE, on r²SCAN's structures, scaled to each method's lattice, at a fixed length and at 0 K. A negative energy favours the boundary over the guest's lowest such site in the bulk. In 20 tests, twice the area moved such an energy by about 0.04 eV on average (3 to 6% of the mean size), and by 0.2 eV at most. The lab check above isn't of these energies.", "sort": "an added atom", "distance_from_the_boundary's_plane_A": 0.06}, "by_coverage": [{"guests_per_nm2": 1.12, "guests'_spacing_along_their_rows_and_between_those_A": [8.4, 10.6], "doubts": ["Some of these results are doubtful; see the notes after them."], "results": {"r²SCAN": {"specific_resistance_fOhm_m2": 3.29, "conductance_per_fOhm_m2": 0.22, "perfect_crystal's_ballistic_conductance_per_fOhm_m2": 0.795, "percent_of_channels_reflected": 72.3, "program's_estimate_of_the_k_sum's_error_in_the_conductance_percent": 0.9}, "PBEsol": {"specific_resistance_fOhm_m2": 3.05, "conductance_per_fOhm_m2": 0.2331, "perfect_crystal's_ballistic_conductance_per_fOhm_m2": 0.809, "percent_of_channels_reflected": 71.2, "program's_estimate_of_the_k_sum's_error_in_the_conductance_percent": 0.8}, "LAK": {"specific_resistance_fOhm_m2": 3.52, "conductance_per_fOhm_m2": 0.2088, "perfect_crystal's_ballistic_conductance_per_fOhm_m2": 0.787, "percent_of_channels_reflected": 73.5, "program's_estimate_of_the_k_sum's_error_in_the_conductance_percent": 0.9}}, "clean_boundary's_specific_resistance_fOhm_m2": {"r²SCAN": 2.35, "PBEsol": 2.23, "LAK": 2.47}, "added_resistance_fOhm_m2": {"r²SCAN": 0.94, "PBEsol": 0.83, "LAK": 1.05}, "added_as_percent_of_the_clean": {"r²SCAN": 40, "PBEsol": 37, "LAK": 42}, "agreement": "All 3 methods with a value have it raise the resistance, by 37% to 42%.", "in_r²SCAN": {"guest's_neighbours_within_1.25_times_its_shortest_bonds_A": {"Si": [1.89, 2.0, 2.03, 2.22], "Co": [2.1, 2.17]}, "widening_over_the_clean_boundary_A": 0.02, "grains'_slide_from_the_start_A": 0.08, "largest_change_in_a_distance_under_3.5_A_from_the_start_A": 0.07, "guest's_Bader_charge_e": -2.24}, "notes_on_the_results": {"doubts": ["In r²SCAN and PBEsol and LAK this cell or the clean one lacks the second, refined self-consistent run, so their difference is less sure."]}}], "the_boundary": {"about": "In r²SCAN, for the clean boundary in the periodic bicrystal. A bond joins unlike atoms within 2.88 Å. An atom is disturbed if its neighbours lie, as a root mean square, over a tenth of the shortest bond from their places in either grain.", "lattice_constants_A": [5.316, 5.316, 5.316], "energy_J_m2": 1.29, "excess_volume_A3_per_A2": 0.22, "repeat's_area_A2": 89.4, "the_boundary's_plane_is": "no mirror or glide plane", "disturbed_atoms_per_nm2": 56.0, "net_bonds_missing_per_nm2": 7.8, "shortest_distances_A": {"bicrystal": {"Co–Co": 2.49, "Co–Si": 2.18, "Si–Si": 2.38}, "bulk": {"Co–Co": 3.76, "Co–Si": 2.3, "Si–Si": 2.66}}}, "structure_at_1.12_guests_per_nm2": {"guest's_place_among_the_atoms_between_counted_from_0": 65, "repeat_in_the_plane_A": [[10.6311, 0.0, 0.0], [0.0, 8.4046, 0.0]], "lower_crystal": {"fills_the_heights_below_A": 3.241, "vectors_A": [[-5.3155, 0.0, 0.0], [0.0, -8.4046, 0.0], [2.6578, -2.5214, 0.8405]], "atoms_A": [["Co", 5.302, 5.187, 4.501], ["Si", 6.631, 4.346, 6.182], ["Si", 9.289, 2.666, 9.544]]}, "atoms_between_A": [["Si", 1.318, 3.504, 3.666], ["Si", 6.636, 3.503, 3.67], ["Si", 9.287, 3.504, 3.666], ["Si", 3.969, 3.503, 3.668], ["Co", 2.646, 7.71, 3.661], ["Co", 7.959, 7.71, 3.654], ["Si", 3.978, 0.982, 4.501], ["Si", 9.277, 0.992, 4.493], ["Si", 1.315, 0.985, 4.499], ["Si", 6.629, 0.983, 4.508], ["Co", 5.307, 5.188, 4.499], ["Co", 10.612, 5.184, 4.501], ["Si", 6.633, 6.872, 5.34], ["Si", 1.304, 6.872, 5.337], ["Si", 3.979, 6.867, 5.338], ["Si", 9.286, 6.87, 5.338], ["Co", 7.964, 2.663, 5.357], ["Co", 2.64, 2.66, 5.358], ["Si", 9.288, 4.355, 6.194], ["Si", 3.98, 4.346, 6.167], ["Si", 6.655, 4.365, 6.174], ["Si", 1.314, 4.352, 6.168], ["Co", 10.592, 0.159, 6.171], ["Co", 5.311, 0.144, 6.204], ["Co", 2.641, 6.028, 7.018], ["Si", 3.955, 1.8, 7.019], ["Si", 1.301, 1.822, 7.036], ["Co", 7.967, 6.06, 7.033], ["Si", 6.661, 1.818, 7.063], ["Si", 9.279, 1.841, 7.072], ["Si", 1.28, 7.691, 7.815], ["Co", 5.332, 3.508, 7.833], ["Si", 3.983, 7.693, 7.861], ["Co", 0.004, 3.541, 7.878], ["Si", 9.285, 7.753, 7.891], ["Si", 6.629, 7.713, 7.894], ["Si", 3.994, 5.18, 8.651], ["Si", 9.311, 5.233, 8.694], ["Si", 6.664, 5.175, 8.693], ["Si", 1.341, 5.203, 8.71], ["Co", 2.574, 0.918, 8.742], ["Co", 7.955, 1.001, 8.807], ["Si", 3.936, 2.646, 9.36], ["Si", 1.324, 2.69, 9.532], ["Si", 9.326, 2.7, 9.573], ["Co", 0.002, 6.98, 9.603], ["Co", 5.3, 6.834, 9.621], ["Si", 6.613, 2.739, 9.63], ["Si", 3.948, 0.094, 10.315], ["Si", 6.571, 0.142, 10.387], ["Co", 2.78, 4.276, 10.398], ["Co", 8.058, 4.39, 10.394], ["Si", 1.262, 0.214, 10.508], ["Si", 9.271, 0.272, 10.549], ["Si", 1.304, 5.953, 11.108], ["Si", 9.133, 6.262, 11.127], ["Co", 5.046, 1.916, 11.153], ["Si", 3.901, 6.057, 11.171], ["Si", 6.621, 5.919, 11.205], ["Co", 0.019, 2.071, 11.391], ["Co", 10.265, 4.7, 12.189], ["Si", 1.586, 3.619, 12.204], ["Si", 8.703, 3.124, 12.278], ["Co", 6.491, 3.652, 12.309], ["Si", 4.17, 3.808, 12.314], ["C", 1.499, 0.848, 12.393], ["Si", 3.37, 1.139, 12.423], ["Si", 6.849, 1.385, 12.425], ["Co", 7.81, 7.715, 12.446], ["Co", 2.526, 7.424, 12.449], ["Si", 10.61, 1.625, 13.488], ["Si", 6.61, 5.763, 13.573], ["Si", 1.204, 5.751, 13.59], ["Si", 3.853, 5.922, 13.602], ["Si", 9.158, 5.988, 13.613], ["Co", 5.037, 1.933, 13.64], ["Co", 2.692, 4.063, 14.227], ["Co", 8.018, 4.155, 14.346], ["Si", 9.162, 8.345, 14.355], ["Si", 1.407, 8.213, 14.356], ["Si", 6.527, 0.02, 14.404], ["Si", 3.954, -0.001, 14.46], ["Co", 5.255, 6.681, 15.144], ["Co", 10.592, 6.717, 15.213], ["Si", 6.557, 2.559, 15.252], ["Si", 1.292, 2.53, 15.273], ["Si", 9.16, 2.554, 15.374], ["Si", 3.868, 2.499, 15.432], ["Co", 7.898, 0.812, 16.048], ["Si", 1.295, 4.995, 16.044], ["Co", 2.548, 0.758, 16.072], ["Si", 3.918, 5.004, 16.076], ["Si", 6.603, 5.008, 16.075], ["Si", 9.242, 5.03, 16.096], ["Co", 10.583, 3.344, 16.922], ["Si", 9.245, 7.552, 16.914], ["Si", 6.562, 7.523, 16.913], ["Si", 3.931, 7.512, 16.922], ["Si", 1.234, 7.51, 16.975], ["Co", 5.253, 3.357, 16.972], ["Co", 2.587, 5.833, 17.741], ["Co", 7.908, 5.867, 17.747], ["Si", 1.251, 1.635, 17.772], ["Si", 6.58, 1.65, 17.758], ["Si", 9.224, 1.654, 17.784], ["Si", 3.905, 1.634, 17.791], ["Si", 9.234, 4.172, 18.605], ["Si", 1.259, 4.173, 18.624], ["Co", 10.542, 8.382, 18.625], ["Co", 5.243, 8.368, 18.594], ["Si", 6.589, 4.192, 18.625], ["Si", 3.911, 4.173, 18.633], ["Si", 3.911, 6.684, 19.442], ["Si", 9.226, 6.687, 19.451], ["Si", 6.576, 6.691, 19.449], ["Si", 1.255, 6.683, 19.445], ["Co", 2.58, 2.481, 19.453], ["Co", 7.896, 2.492, 19.457], ["Si", 1.257, 0.801, 20.302], ["Si", 6.569, 0.8, 20.291], ["Si", 3.916, 0.797, 20.298], ["Si", 9.216, 0.808, 20.308], ["Co", 10.555, 5.006, 20.293], ["Co", 5.244, 5.014, 20.299], ["Si", 9.229, 3.325, 21.139], ["Si", 3.913, 3.325, 21.138], ["Si", 1.254, 3.323, 21.14], ["Si", 6.568, 3.326, 21.14], ["Co", 7.9, 7.525, 21.136], ["Co", 2.585, 7.522, 21.128], ["Si", 6.572, 5.847, 21.977], ["Si", 1.254, 5.845, 21.973], ["Si", 9.228, 5.846, 21.975], ["Si", 3.911, 5.846, 21.978], ["Co", 5.241, 1.643, 21.977], ["Co", 10.556, 1.642, 21.981]], "upper_crystal": {"fills_the_heights_above_A": 22.397, "vectors_A": [[5.3155, 0.0, 0.0], [0.0, 8.4046, 0.0], [-2.6578, 2.5214, 0.8405]], "atoms_A": [["Co", 5.241, 8.366, 18.615], ["Si", 3.912, 9.207, 20.296], ["Si", 1.254, 10.887, 23.658]]}}, "notes_on_the_results": {"doubts": ["Few or none of the search's random starts led straight to this form, so a lower one may well exist."]}, "run_times": ["r²SCAN relaxation between two leads, in our DFT code (231 atoms): 19 s on one H200.", "r²SCAN relaxation of a bicrystal and its third vector, in our DFT code, 2 runs (174 to 175 atoms): 60 to 365 s each on 32 vCPUs (AMD EPYC, Intel Xeon).", "r²SCAN relaxation between two leads, in our DFT code (232 atoms): 524 s on 32 vCPUs (Intel Xeon).", "r²SCAN transmission in our DFT code, 2 runs (351 to 352 atoms): 371 to 470 s each on one H100.", "PBEsol transmission in our DFT code, 2 runs (351 to 352 atoms): 323 to 334 s each on one H100.", "LAK transmission in our DFT code, 2 runs (351 to 352 atoms): 436 to 471 s each on one H100."]}